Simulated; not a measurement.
{"material": "amorphous Zr₅₀Hf₃₅Al₁₅ oxynitride with 16% N", "family": "amorphous high-κ oxides", "design": {"base": "Zr", "second": "Al", "second_percent": 15, "third": "Hf", "third_percent": 35, "fourth": null, "fourth_percent": 0, "nitrogen": 16}, "nominal_atomic_percent": {"Al": 5.39, "Hf": 12.58, "N": 10.25, "O": 53.81, "Zr": 17.97}, "method": "One cell of this glass, which learned potentials quenched from the melt and DFT then relaxed. One cell's values scatter about the glass's. Springs kept the hot anions from pairing. So fast a quench leaves more disorder than a real glass has, and the composition may really crystallise or unmix. VASP then calculated the cells in r²SCAN+rVV10 at one k-point, without spin. A cell counts as relaxed if no force is over 0.15 eV/Å. A learned potential proposes how the ions follow a strain or a field, and directions in which it slides are pinned. That can leave one cell's modulus a fifth too high. The moduli are Voigt's averages, an upper bound. Neighbours are counted within 1.32 times the cation's usual distance to its three nearest anions, and their means are over the cations. The mean bond length averages each kind of bond's median. The formation energy is from the elements' crystals and molecules, whose runs had their own cutoff and k-meshes, with no correction. The electrons' responses are plain r²SCAN's. The spectrum is of independent electrons on a finer mesh, with the empty bands raised by HSE06's shift. Tauc's line is fitted where α is 30,000 to 200,000 per cm, and no gap is given where it ends well below the cells' lowest transitions. The index is at 633 nm, from ε∞ in a finite field, with that spectrum's dispersion.", "check_against_measurements": {"summary": "Against measurements on dense films and bulk glasses of oxides and oxynitrides, this method's mean error, and its root-mean-square error in a change, were: density 1% low and 5% (45 cases); Young's modulus 18% low and 21% (29 cases); index 1% high and 3% (34 cases); dielectric constant κ 3% low and 37% (76 cases); Tauc gap 13% low and 23% (31 cases, and 1 with no value). Over amorphous materials of all sorts, they were 1% high and 2% for 50 bond lengths, and 1% high and 13% for 53 coordination numbers. No formation energy or thermal conductivity was compared.", "properties": {"density": {"bar": "met", "least_change_taken_as_resolved": "12%"}, "Young's modulus": {"bar": "missed, with an error in a change of 21% (23% among films), against a bar of 11% and 64% for predicting no change", "least_change_taken_as_resolved": "26%"}, "refractive index": {"bar": "missed, with an error in a change of 4.1% among films, against a bar of 3.5% and 19% for predicting no change", "least_change_taken_as_resolved": "7%"}, "dielectric constant κ": {"bar": "missed, with an error in a change of 37% (45% among films), against a bar of 15% and 90% for predicting no change", "least_change_taken_as_resolved": "57%"}, "Tauc gap": {"bar": "missed, with an error in a change of 23%, against a bar of 9% and 39% for predicting no change", "least_change_taken_as_resolved": "26%"}, "mean bond length": {"bar": "missed, with an error in a change of 2.7% among films, against a bar of 2% and 22% for predicting no change", "least_change_taken_as_resolved": "4%"}, "mean coordination number": {"bar": "missed, with an error in a change of 13% (15% among films), against a bar of 10% and 69% for predicting no change", "least_change_taken_as_resolved": "17%"}}}, "known_limit": "In the comparison with measurements, five of nine films with much La or Zr had a calculated κ of 1.6 to 1.8 times the measured one, though two of LaLuO₃ had a third too little. So a rise in κ that comes from adding either may not be real.", "atoms_in_the_cell": {"Al": 5, "Hf": 13, "N": 11, "O": 55, "Zr": 19}, "density_g_per_cm3": 6.89, "youngs_modulus_gpa": 155.867, "mean_coordination": 6.0, "mean_bond_length_angstrom": 2.109, "formation_energy_ev_per_atom": -3.256, "static_dielectric_constant": 24.006, "refractive_index": 2.252, "tauc_gap_ev": 3.78, "bulk_modulus_gpa": 137.282, "shear_modulus_gpa": 59.456, "electronic_dielectric_constant": 4.849, "hse06_gap_between_levels_at_gamma_ev": 3.965, "failures": [], "structure_from_the_learned_potential": {"cubic_cell_side_angstrom": 10.804, "positions_angstrom": {"Al": [[5.313, 8.49, 10.41], [1.556, 10.023, 6.877], [6.797, 0.51, 9.05], [8.015, 2.591, 0.331], [2.208, 0.754, 9.369]], "Hf": [[0.98, 5.334, 4.694], [2.62, 8.1, 4.912], [2.304, 5.713, 0.746], [9.708, 4.142, 2.554], [7.672, 8.686, 8.194], [7.828, 8.807, 2.32], [4.611, 9.691, 7.619], [2.834, 6.942, 7.965], [2.25, 2.965, 2.591], [7.675, 6.137, 0.04], [2.647, 9.079, 1.092], [7.54, 5.419, 4.654], [6.465, 5.682, 7.781]], "N": [[5.955, 8.205, 7.123], [7.112, 7.349, 3.671], [6.238, 4.588, 6.043], [8.42, 3.562, 4.045], [2.278, 6.348, 5.94], [4.501, 7.405, 4.521], [0.903, 9.614, 5.206], [2.874, 8.761, 6.923], [5.655, 5.11, 3.705], [0.442, 3.443, 3.727], [4.155, 2.145, 2.531]], "O": [[3.636, 1.522, 10.01], [1.201, 7.56, 0.383], [2.701, 4.033, 4.812], [2.693, 3.397, 7.96], [7.633, 10.01, 4.111], [6.977, 2.489, 1.878], [8.278, 10.683, 8.365], [6.492, 7.177, 9.503], [9.244, 7.656, 8.931], [5.777, 3.75, 8.457], [0.138, 10.094, 7.935], [8.322, 10.698, 1.632], [2.982, 9.595, 3.115], [6.112, 5.537, 1.096], [3.97, 8.289, 9.199], [2.597, 0.524, 7.589], [6.533, 1.651, 4.768], [9.32, 0.804, 5.852], [0.275, 5.293, 1.287], [8.138, 6.192, 6.581], [6.772, 1.396, 10.502], [3.339, 4.806, 2.229], [0.643, 1.578, 9.595], [1.846, 9.987, 10.156], [0.47, 2.08, 6.763], [4.432, 2.265, 5.881], [0.808, 7.051, 8.315], [10.476, 4.795, 6.152], [8.454, 2.741, 7.068], [10.802, 4.564, 9.035], [5.861, 0.201, 2.647], [5.05, 3.246, 0.276], [0.71, 9.492, 1.909], [1.935, 3.565, 0.516], [2.507, 1.309, 4.445], [6.151, 9.708, 9.36], [9.067, 2.294, 9.68], [6.295, 8.181, 1.115], [8.119, 5.274, 9.01], [1.492, 6.964, 3.421], [8.579, 4.341, 0.631], [1.357, 1.255, 1.832], [10.041, 0.508, 3.429], [9.646, 2.295, 1.344], [9.848, 5.895, 3.594], [9.619, 8.577, 3.347], [9.833, 9.853, 10.518], [4.436, 5.843, 7.413], [3.134, 5.526, 9.767], [3.661, 7.337, 1.242], [5.736, 0.854, 7.724], [4.371, 9.957, 0.519], [8.346, 8.803, 6.296], [8.882, 7.364, 1.122], [4.866, 10.102, 5.503]], "Zr": [[5.307, 6.881, 2.636], [6.369, 2.624, 6.663], [0.024, 3.365, 10.487], [1.335, 10.766, 3.547], [10.303, 0.289, 1.171], [9.568, 9.793, 5.08], [0.246, 8.711, 9.514], [4.007, 3.622, 9.433], [5.383, 3.841, 2.16], [9.817, 2.835, 5.439], [2.461, 2.448, 6.315], [6.316, 8.641, 5.176], [9.808, 1.241, 8.077], [4.669, 0.916, 4.224], [4.282, 5.381, 5.348], [7.799, 1.16, 3.262], [5.035, 1.11, 0.87], [9.815, 5.854, 7.898], [10.687, 7.346, 2.187]]}}, "structure_relaxed_by_dft": {"cubic_cell_side_angstrom": 10.797, "positions_angstrom": {"Al": [[5.296, 8.454, 10.403], [1.544, 10.002, 6.893], [6.782, 0.485, 9.051], [8.011, 2.628, 0.315], [2.173, 0.708, 9.389]], "Hf": [[0.97, 5.341, 4.7], [2.642, 8.136, 4.912], [2.33, 5.714, 0.727], [9.687, 4.129, 2.564], [7.666, 8.659, 8.192], [7.85, 8.794, 2.33], [4.582, 9.7, 7.644], [2.816, 6.917, 7.96], [2.268, 2.963, 2.645], [7.694, 6.184, 0.027], [2.659, 9.067, 1.093], [7.536, 5.402, 4.688], [6.425, 5.552, 7.837]], "N": [[5.96, 8.308, 7.104], [7.118, 7.344, 3.673], [6.208, 4.542, 6.031], [8.405, 3.552, 4.056], [2.274, 6.361, 5.931], [4.51, 7.4, 4.508], [0.922, 9.659, 5.198], [2.857, 8.749, 6.932], [5.66, 5.094, 3.714], [0.436, 3.438, 3.745], [4.175, 2.137, 2.485]], "O": [[3.606, 1.485, 10.012], [1.199, 7.531, 0.41], [2.688, 4.043, 4.781], [2.824, 3.552, 7.793], [7.64, 9.998, 4.129], [6.994, 2.483, 1.871], [8.235, 10.676, 8.307], [6.448, 7.134, 9.477], [9.187, 7.595, 9.054], [5.675, 3.721, 8.449], [0.138, 10.06, 7.95], [8.364, 10.668, 1.643], [2.966, 9.625, 3.088], [6.15, 5.536, 1.106], [3.95, 8.298, 9.196], [2.566, 0.535, 7.604], [6.527, 1.609, 4.767], [9.338, 0.803, 5.9], [0.344, 5.173, 1.279], [8.081, 6.162, 6.634], [6.804, 1.383, 10.497], [3.344, 4.783, 2.214], [0.644, 1.562, 9.648], [1.825, 9.951, 10.172], [0.462, 2.123, 6.824], [4.403, 2.197, 5.847], [0.757, 7.063, 8.297], [10.439, 4.815, 6.147], [8.406, 2.73, 7.084], [0.023, 4.54, 9.013], [5.888, 0.173, 2.623], [5.117, 3.245, 0.232], [0.686, 9.524, 1.867], [2.084, 3.594, 0.322], [2.479, 1.391, 4.341], [6.16, 9.678, 9.383], [9.082, 2.324, 9.686], [6.339, 8.155, 1.09], [8.11, 5.225, 9.044], [1.521, 6.967, 3.416], [8.583, 4.379, 0.655], [1.337, 1.323, 1.807], [10.018, 0.559, 3.453], [9.631, 2.313, 1.347], [9.863, 5.896, 3.578], [9.648, 8.59, 3.37], [9.792, 9.946, 10.405], [4.49, 5.983, 7.353], [3.145, 5.569, 9.725], [3.703, 7.329, 1.202], [5.677, 0.841, 7.759], [4.375, 9.934, 0.523], [8.436, 8.742, 6.335], [8.925, 7.381, 1.133], [4.773, 10.081, 5.47]], "Zr": [[5.328, 6.859, 2.621], [6.314, 2.579, 6.662], [0.06, 3.396, 10.507], [1.287, 10.792, 3.516], [10.299, 0.326, 1.102], [9.567, 9.789, 5.11], [0.207, 8.674, 9.537], [3.857, 3.561, 9.516], [5.407, 3.837, 2.135], [9.789, 2.824, 5.469], [2.439, 2.426, 6.296], [6.272, 8.658, 5.167], [9.791, 1.218, 8.111], [4.661, 0.899, 4.184], [4.267, 5.377, 5.358], [7.814, 1.153, 3.259], [5.068, 1.096, 0.862], [9.782, 5.831, 7.916], [10.696, 7.353, 2.221]]}}, "run_times": ["melt and quench on the learned potential PET-MAD-S 1.6 (with VASP's single points, to correct its pressure), 6 runs (98 to 103 atoms): 5,495 to 7,495 s each on 4 vCPUs (AMD EPYC, Intel Xeon).", "r²SCAN+rVV10 relaxation in VASP, 6 runs (98 to 103 atoms): 269 to 855 s each on 16 vCPUs (AMD EPYC, Intel Xeon).", "r²SCAN response to a field in VASP, 4 runs (100 to 103 atoms): 1,135 to 2,203 s each on 16 vCPUs (AMD EPYC, Intel Xeon).", "r²SCAN+rVV10 force constants in VASP, 4 runs (100 to 103 atoms): 586 to 879 s each on 16 vCPUs (AMD EPYC).", "r²SCAN+rVV10 elastic constants in VASP, 6 runs (98 to 103 atoms): 879 to 1,392 s each on 16 vCPUs (AMD EPYC, Intel Xeon).", "HSE06 levels in VASP, 4 runs (100 to 103 atoms): 196 to 322 s each on 16 vCPUs (AMD EPYC, Intel Xeon).", "r²SCAN optical spectrum in VASP, 4 runs (100 to 103 atoms): 605 to 1,162 s each on 16 vCPUs (AMD EPYC)."]}